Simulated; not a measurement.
{"formula": "Mg10PtBi4", "space_group": "I4/m", "property": "orbital make-up of the electronic states", "method": {"name": "r²SCAN+rVV10, with Löwdin's projections of the states", "program": "our DFT code", "known_error": "In our tests on 61 crystals, our DFT code and VASP agreed within 0.05 eV on a centre and 1 point on a share nine times in ten, but another choice of orbitals often changes a share by 10 to 60% of itself, and typically moves a centre by 0.1 eV, or by 0.3 for an early metal's d and 0.7 for a metal's p."}, "notes": ["Our DFT code projects the states on free atoms' orbitals, made orthogonal by Löwdin's method, and our own script averages over energy, so counts and shares are approximate.", "A shell's centre is the mean energy of the middle 80% of its filled states, over all its element's atoms, and its marks are the means around their 10% and 90% points. Its count includes its share of the bonds, so a formally empty shell has one too.", "Energies are from the valence-band top, and states are counted down to −12 eV, or −17 for Bi 6s and Bi 6p. A shell may have gaps between its marks, so its centre is a mean and needn't be a level. Weight in a distant band can pull a mark far out, and the centre too.", "The shares of the highest filled and the lowest empty state are means over any states that are degenerate with them. Those within 0.3 eV can differ, since a flatter band nearby can outweigh that state.", "These states are calculated without spin–orbit coupling, which would split Bi 6p and Pt 5d, and could mix or swap the make-up of the band edges.", "The remaining notes are on the crystal's structure and ground state.", "The ground state's two gaps alone don't show whether spin–orbit coupling has inverted the bands.", "Without spin–orbit coupling, the gap in r²SCAN+rVV10 of a compound of Pb, Bi or Po can be far wider than the real one, as it is in PbTe and Bi₂Te₃.", "With spin–orbit coupling a gap in r²SCAN+rVV10 is usually too narrow, unless the bands are inverted, so it needn't be nearer the real one than the gap without."], "caution": "Some of these results are doubtful; see the notes after them.", "values": {"filled_shells": {"Pt 5d": {"electrons_per_atom": 9.5, "centre_eV": -3.36, "lower_mark_eV": -3.9, "upper_mark_eV": -2.7}, "Bi 6s": {"electrons_per_atom": 1.9, "centre_eV": -11.37, "lower_mark_eV": -11.7, "upper_mark_eV": -8.7}, "Bi 6p": {"electrons_per_atom": 5.0, "centre_eV": -2.93, "lower_mark_eV": -4.6, "upper_mark_eV": -1.2}}, "shares_within_0.3_eV_of_the_valence_band_top_percent": {"Bi 6p": 41, "Bi 6s": 1, "the rest": 58}, "shares_within_0.3_eV_of_the_conduction_band_bottom_percent": {"Pt 5d": 4, "Bi 6p": 2, "Bi 6s": 1, "the rest": 93}, "shares_of_the_highest_filled_state_percent": {"Bi 6p": 45, "the rest": 54}, "shares_of_the_lowest_empty_state_percent": {"Bi 6s": 22, "Bi 6p": 3, "the rest": 75}}, "structure": {"cell": {"a": 10.773, "c": 6.84}, "sites": [["Mg", "4d", 0, 0.5, 0.25], ["Mg", "16i", 0.0894, 0.1776, 0.2209], ["Pt", "2a", 0, 0, 0], ["Bi", "8h", 0.1989, 0.4014, 0]], "relaxed_in": "r²SCAN+rVV10", "starting_structure": "a calculated one from the Alexandria database"}, "ground_state": {"method": "r²SCAN+rVV10", "program": "our DFT code", "energy_above_hull_meV_per_atom": 0, "magnetic_order": "none"}, "notes_on_the_results": {"notes": ["The rest of the states lies in shells that aren't named, such as most elements' outer s, or in no orbital, as between the atoms. At the valence-band top and conduction-band bottom it is so large that the named shells are a poor description. Most metals' empty p shells aren't projected on, so their neighbours' counts and shares take in part of that weight."]}, "run_times": {"this_property": ["Our DFT code, r²SCAN+rVV10 single point with density of states (15 atoms, 5×5×5 k-mesh, 10×10×10 k-mesh for the density of states): 41 s on 16 vCPUs (AMD EPYC)."]}}